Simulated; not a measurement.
{"material": "GaN with Sc on 16.7% of the cation sites, with the dopants confined to every second basal plane, stress-free", "series": ["GaN with 8 Sc on cation sites, in a cell of 48 formula units, stress-free: the dopants' arrangement changes", "GaN with n Sc on cation sites, in a cell of 48 formula units, with the dopants confined to every second basal plane, stress-free: the number n changes"], "method": "Plane-wave PAW DFT in our DFT code, with static nuclei, in a neutral periodic cell of 48 formula units, Ga40Sc8N48. Structures were searched with the learned potential PET-MAD, which also proposed the steps, and relaxed on r²SCAN+rVV10's forces at the k-point (¼, ¼, ¼). Values in r²SCAN, PBEsol and LDA are each relaxed again in that functional, on its own lattice, and HSE06's are single points on the r²SCAN+rVV10 structures. Energies, gaps and charges are taken on four k-points that include Γ, after a search for lower electronic states, which also tries spin in the main method, and in the others if the gap is narrow. A gap is between the last filled and the first empty level there, a defect's included. The smooth cutoff is centred at 570 eV, or 510 eV in HSE06. The cell's size and c/a are free, and it keeps its hexagonal shape. Coordinations are Hoppe's effective ones, with their weighted bond lengths. The dopants' and vacancies' sites aren't searched again in the reversed state, so it can differ in energy. Uniform reversal is a climbing elastic band on which the columns of atoms along c are held in step. The atoms are otherwise free. A barrier is its top over the starting state. That top wasn't tested for a second unstable direction, so a lower way may lie beside it. The polarisation is half the charge that a reversal moves along c, by Berry phases. Those phases, and the images' and the reversed state's energies, are at (¼, ¼, ¼). The steepest slope is the field along c at which the band's own path would run downhill throughout. Nothing is relaxed in a field, so it only estimates the intrinsic coercive field. Real films switch by nuclei and moving walls, at lower fields. The free path holds no atoms, and its barrier depends on the cell's size. It was searched with PET-MAD, on which its way between the saddles rests. The other methods have only the saddle that is highest in the main one.", "known_errors": ["The checks against measurements give mean differences, for r²SCAN+rVV10 unless another method is named. Our marks were set beforehand. A value's is in brackets, and changes between compositions or stresses have to be within 50% of their size, with 80% going the right way.", "The polarisation, against the remanent one of AlScN, AlBN, AlYN, AlGdN, GaScN and ZnMgO films: 7% off on 15 values (mark 10%); the changes are 37% off; 6 of 6 go the right way. This met our marks.", "The steepest slope of a uniform reversal's energy against its polarisation, in stress-free cells, against alloy films' coercive fields: 4.0 times as large on 9 values (mark 50%). This missed our marks. In clamped AlScN it's 6 times. Films switch by nuclei and moving walls.", "That slope's relative changes, against those of coercive fields: the changes are 39% off; 12 of 14 go the right way. This met our marks.", "Barriers have no measured values. Other dopants weren't checked, nor the effects of vacancies.", "VASP's r²SCAN+rVV10 differs by 1% on 6 barriers (of 228 meV per formula unit on average).", "In undoped crystals, on 24 barriers (of 409 meV per formula unit on average), the differences from the RPA are 3% for r²SCAN+rVV10, 4% for r²SCAN, 8% for PBEsol, 4% for LDA and 2% for HSE06.", "The free path is searched twice, the second time harder, and the lower sound one is kept. ", "Our DFT code warns that the Berry phases' mesh is coarse, but 2×2×4 k-points changed 7 polarisations by 0.2% at most.", "Another quasi-random arrangement of the dopants changed 12 uniform barriers by 4% on average, and 19 meV per formula unit at most."], "starting_state": {"r²SCAN+rVV10": {"a_A": 3.234, "c_A": 5.204, "c_over_a": 1.609, "mean_u": 0.3799, "least_and_most_buckling_of_a_column_A": [0.48, 0.67], "volume_per_cation_site_A3": 23.56, "by_element": {"Ga": {"coordination": 4.0, "bond_A": 1.953, "bader_charge_e": 1.65}, "Sc": {"coordination": 4.0, "bond_A": 2.061, "bader_charge_e": 1.89}, "N": {"coordination": 3.9, "bond_A": 1.967, "bader_charge_e": -1.69}}}, "gap_eV": {"r²SCAN+rVV10": 2.66, "HSE06": 3.51}}, "uniform_reversal": {"by the layered hexagonal structure": {"motion": "Each buckled layer flattens, and buckles the other way.", "barrier_meV_per_formula_unit": {"r²SCAN+rVV10": 344.5, "r²SCAN": 354.5, "PBEsol": 324.3, "LDA": 332.7, "HSE06": 350.6}, "polarisation_uC_per_cm2": {"r²SCAN+rVV10": 126.4, "r²SCAN": 125.9, "PBEsol": 126.3, "LDA": 128.8}, "steepest_slope_as_a_field_there_and_back_MV_per_cm": {"r²SCAN+rVV10": [33.5, 33.5], "r²SCAN": [34.4, 34.4], "PBEsol": [31.8, 31.8], "LDA": [32.8, 32.8]}, "reversed_state's_energy_meV_per_formula_unit": {"r²SCAN+rVV10": 0.2, "r²SCAN": 0.2, "PBEsol": 0.2, "LDA": 0.2}, "r²SCAN+rVV10": {"anions'_mean_travel_against_the_cations_A": 1.25, "effective_charge_of_an_anion_over_that_travel_e": -2.98, "images": {"charge_switched_uC_per_cm2": [0.0, 6.3, 15.8, 30.6, 53.7, 86.0, 126.4, 167.0, 199.1, 222.2, 237.0, 246.5, 252.8], "energy_meV_per_formula_unit": [0.0, 16.8, 63.0, 132.6, 219.9, 304.8, 344.4, 304.6, 219.9, 132.8, 63.3, 17.1, 0.2], "largest_force_left_eV_per_A": 0.06}}, "top": {"r²SCAN+rVV10": {"a_A": 3.383, "c_A": 4.585, "c_over_a": 1.355, "mean_u": 0.5, "least_and_most_buckling_of_a_column_A": [0.0, 0.0], "volume_per_cation_site_A3": 22.72, "by_element": {"Ga": {"coordination": 3.9, "bond_A": 1.98, "bader_charge_e": 1.69}, "Sc": {"coordination": 4.5, "bond_A": 2.095, "bader_charge_e": 1.9}, "N": {"coordination": 3.9, "bond_A": 1.997, "bader_charge_e": -1.73}}}, "gap_eV": {"r²SCAN+rVV10": 1.65, "HSE06": 2.45}}}}, "lowest_free_path_found": {"search": "PET-MAD relaxed 10 paths, towards 1 reversed state. The one that was kept, by its r²SCAN+rVV10 top, began as the route by the layered hexagonal structure, taken by single columns. It has 22 high summits in PET-MAD, of which r²SCAN+rVV10 refined 2.", "barrier_meV_per_formula_unit": {"r²SCAN+rVV10": 102.6, "r²SCAN": 96.7, "PBEsol": 95.7, "LDA": 102.5, "HSE06": 93.1}, "r²SCAN+rVV10": {"barrier_eV_per_cell": 4.92, "barrier_over_the_lowest_uniform_one": 0.3, "columns_at_the_top": {"under a fifth of the way": 16, "on their way": 1, "over four fifths of the way": 7}}, "top": {"r²SCAN+rVV10": {"a_A": 3.245, "c_A": 5.293, "c_over_a": 1.631, "mean_u": 0.4544, "least_and_most_buckling_of_a_column_A": [-0.72, 0.71], "volume_per_cation_site_A3": 24.13, "by_element": {"Ga": {"coordination": 3.9, "bond_A": 1.948, "bader_charge_e": 1.66}, "Sc": {"coordination": 4.0, "bond_A": 2.06, "bader_charge_e": 1.89}, "N": {"coordination": 3.9, "bond_A": 1.963, "bader_charge_e": -1.7}}}, "gap_eV": {"r²SCAN+rVV10": 2.33, "HSE06": 3.17}}}, "changes": {"from": "GaN with Sc on 16.7% of the cation sites, stress-free", "the barrier to uniform reversal by the layered hexagonal structure, in meV per formula unit": {"r²SCAN+rVV10": 8.6, "r²SCAN": 9.2, "PBEsol": 9.0, "LDA": 9.2, "HSE06": 8.6, "methods_agree_on_the_sign": "yes"}, "the barrier on the lowest free path found, in meV per formula unit": {"r²SCAN+rVV10": -0.6, "r²SCAN": -1.1, "PBEsol": -0.5, "LDA": -0.1, "HSE06": -1.5, "methods_agree_on_the_sign": "too close to tell"}, "the polarisation that reverses by the layered hexagonal structure, in μC/cm²": {"r²SCAN+rVV10": 0.2, "r²SCAN": 0.2, "PBEsol": 0.2, "LDA": 0.3, "methods_agree_on_the_sign": "too close to tell"}}, "r²SCAN+rVV10_structure_at_the_top_by_the_layered_hexagonal_structure": {"cell_A": [[10.149, 0.0, 0.0], [0.0, 11.719, 0.0], [0.0, 0.0, 9.17]], "fractional_positions": {"Ga": "0.0001 0.0099 0.9700; 0.1626 0.2542 0.9700; 0.9990 0.1690 0.2236; 0.1649 0.4166 0.2237; 0.9941 0.0037 0.4699; 0.1625 0.2516 0.4700; 0.9990 0.1689 0.7163; 0.1648 0.4166 0.7162; 0.9998 0.4929 0.9700; 0.9983 0.6628 0.2202; 0.1633 0.9194 0.2214; 0.9921 0.4959 0.4699; 0.9983 0.6628 0.7197; 0.1633 0.9194 0.7185; 0.3319 0.1701 0.2196; 0.5021 0.4177 0.2216; 0.5054 0.2501 0.4700; 0.3319 0.1701 0.7204; 0.5020 0.4177 0.7184; 0.3327 0.4998 0.9700; 0.5000 0.7414 0.9699; 0.3355 0.6666 0.2238; 0.5019 0.9138 0.2176; 0.5084 0.7498 0.4700; 0.3354 0.6665 0.7162; 0.5018 0.9138 0.7223; 0.8365 0.2531 0.9700; 0.6682 0.1665 0.2177; 0.8321 0.4155 0.2203; 0.6708 0.9980 0.4700; 0.8305 0.2492 0.4700; 0.6682 0.1665 0.7223; 0.8321 0.4154 0.7197; 0.6669 0.4997 0.9700; 0.6670 0.6651 0.2191; 0.8358 0.9170 0.2180; 0.6713 0.4994 0.4700; 0.8310 0.7490 0.4699; 0.6670 0.6651 0.7209; 0.8359 0.9170 0.7220", "Sc": "0.1663 0.7479 0.9699; 0.1625 0.7509 0.4699; 0.3302 0.0002 0.9700; 0.5000 0.2557 0.9699; 0.3367 0.0037 0.4700; 0.3355 0.4973 0.4700; 0.6702 0.9991 0.9700; 0.8346 0.7476 0.9700", "N": "0.9989 0.0032 0.2217; 0.1652 0.2509 0.2240; 0.9967 0.1681 0.4699; 0.1549 0.4150 0.4699; 0.9988 0.0032 0.7183; 0.1652 0.2509 0.7160; 0.9998 0.1734 0.9700; 0.1675 0.4170 0.9700; 0.9984 0.4976 0.2201; 0.1656 0.7502 0.2209; 0.9889 0.6594 0.4699; 0.1566 0.9246 0.4701; 0.9984 0.4976 0.7198; 0.1657 0.7501 0.7191; 0.0006 0.6527 0.9700; 0.1550 0.9224 0.9698; 0.3342 0.0008 0.2208; 0.5011 0.2505 0.2197; 0.3342 0.1793 0.4701; 0.5127 0.4126 0.4700; 0.3342 0.0008 0.7192; 0.5011 0.2505 0.7203; 0.3227 0.1739 0.9699; 0.4996 0.4268 0.9700; 0.3331 0.4991 0.2225; 0.5016 0.7482 0.2216; 0.3436 0.6722 0.4699; 0.5116 0.9127 0.4701; 0.3330 0.4991 0.7176; 0.5015 0.7482 0.7184; 0.3389 0.6606 0.9702; 0.4995 0.9031 0.9699; 0.6677 0.9993 0.2189; 0.8327 0.2502 0.2235; 0.6671 0.1630 0.4701; 0.8306 0.4134 0.4700; 0.6678 0.9993 0.7211; 0.8327 0.2502 0.7165; 0.6767 0.1725 0.9700; 0.8323 0.4160 0.9700; 0.6679 0.4997 0.2195; 0.8337 0.7499 0.2197; 0.6696 0.6640 0.4701; 0.8340 0.9149 0.4698; 0.6678 0.4997 0.7205; 0.8337 0.7499 0.7202; 0.6614 0.6608 0.9698; 0.8460 0.9215 0.9702"}}, "run_times": ["one route's r²SCAN+rVV10 relaxations and elastic bands in our DFT code, with starts and steps from PET-MAD (96 atoms): 2,950 s on 8 vCPUs (Intel Xeon).", "a search for paths with PET-MAD, and its r²SCAN+rVV10 saddles in our DFT code, 2 runs (96 atoms): 4,184 to 8,812 s each on 8 vCPUs (Intel Xeon).", "r²SCAN+rVV10 single points in our DFT code, with a search for lower electronic states and Bader charges (96 atoms): 1,397 s on 8 vCPUs (Intel Xeon).", "the phases, bands and saddle relaxed again in r²SCAN, in our DFT code, with steps from PET-MAD (96 atoms): 1,266 s on 8 vCPUs (Intel Xeon).", "r²SCAN single points in our DFT code, with a search for lower electronic states (96 atoms): 512 s on 8 vCPUs (Intel Xeon).", "the phases, bands and saddle relaxed again in PBEsol, in our DFT code, with steps from PET-MAD (96 atoms): 996 s on 8 vCPUs (Intel Xeon).", "PBEsol single points in our DFT code, with a search for lower electronic states (96 atoms): 141 s on 8 vCPUs (Intel Xeon).", "the phases, bands and saddle relaxed again in LDA, in our DFT code, with steps from PET-MAD (96 atoms): 547 s on 8 vCPUs (Intel Xeon).", "LDA single points in our DFT code, with a search for lower electronic states (96 atoms): 125 s on 8 vCPUs (Intel Xeon).", "HSE06 single points in our DFT code, with a search for lower electronic states (96 atoms): 1,783 s on 16 vCPUs (Intel Xeon).", "r²SCAN+rVV10 single points in our DFT code, with a search for lower electronic states and Berry phases (96 atoms): 705 s on 8 vCPUs (Intel Xeon).", "r²SCAN single points in our DFT code, with a search for lower electronic states and Berry phases (96 atoms): 430 s on 8 vCPUs (AMD EPYC).", "PBEsol single points in our DFT code, with a search for lower electronic states and Berry phases (96 atoms): 205 s on 8 vCPUs (Intel Xeon).", "LDA single points in our DFT code, with a search for lower electronic states and Berry phases (96 atoms): 113 s on 8 vCPUs (AMD EPYC)."]}